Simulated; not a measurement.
{"formula": "FeNiSi2", "space_group": "Cm", "property": "altermagnetism and spin splitting", "method": {"name": "r²SCAN", "program": "dft", "known_error": "Its classing of a given order agreed with a second analysis for all 137 antiferromagnets in our tests, so it is as sure as the calculated order and structure."}, "notes": ["The remaining notes are on the crystal's structure and ground state.", "r²SCAN puts the magnetic metals Cr, Fe and Co too low in energy beside many of their compounds, so one that has been made can seem unstable, most of all where that element is among its competing phases.", "r²SCAN can give a metal moments that are too large, or that the real one lacks, and can choose the wrong order."], "values": {"is_altermagnet": false, "largest_spin_moment_within_a_sphere_μB": 0.76}, "structure": {"cell": {"a": 8.138, "b": 2.843, "c": 3.892, "beta": 105.24}, "sites": [["Fe", "2a", 0, 0, 0], ["Ni", "2a", 0.2318, 0, 0.6139], ["Si", "2a", 0.4929, 0, 0.4834], ["Si", "2a", 0.7337, 0, 0.1173]], "relaxed_in": "r²SCAN", "starting_structure": "a calculated one from the Alexandria database"}, "ground_state": {"method": "r²SCAN", "program": "dft", "energy_above_hull_meV_per_atom": 71, "magnetic_order": "antiferromagnetic"}, "notes_on_the_results": {"notes": ["In the calculated order, spins are parallel out to 3.89 Å, and opposed in all of the Fe–Fe pairs at 4.31 Å and in none at 4.82 Å. The real crystal's pattern can be another.", "It isn't an altermagnet, since a translation takes one spin's atoms to the other's, which makes the two spins' bands the same at every k-point. None of the orders that were searched is one.", "The remaining notes are on the crystal's structure and ground state.", "The crystal lies 71 meV per atom above another structure of this formula, one from our own calculations in space group R3."]}}